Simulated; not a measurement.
{"formula": "Ti13Ir8Al9", "space_group": "R3m", "property": "relaxed structure and formation energy", "method": {"name": "r²SCAN", "program": "dft", "known_error": "On alloys and other crystals with few anions or none in our tests, it missed measured formation enthalpies by 0.05 eV per atom and volumes by 1.5% on average. Its competing phases and elements may have used any of our builds. Put on one zero, their energies agreed within 0.13 meV per atom in nine of ten, but about one magnetic run in fifty ended in another state."}, "notes": ["A learned potential took the relaxation's first steps, and DFT finished it. No distortion of lower symmetry was looked for, except any that an order of spins or orbitals brings, so the crystal may be unstable against one.", "The values with spin–orbit coupling rest on a further run, with no atom moved and the spins started along c. All the others leave it out.", "The hull is built from a list of measured and predicted phases of these elements, in the same method. Most of those were relaxed by a learned potential and then loosely by DFT, which in a few left the potential's cell as it was.", "In our tests the cohesive energies of 22 transition metals missed by 0.4 eV per atom on average, and a compound carries its elements' errors in proportion.", "A label such as Ti1 counts that element's sites, in the structure's order.", "The formation energy is relative to ω-Ti (lower in r²SCAN than its usual form), fcc Ir and fcc Al.", "Our list of phases has no other structure of this formula, so none was compared.", "r²SCAN can give a metal moments that are too large, or that the real one lacks, and can choose the wrong order."], "caution": "Some of these results are doubtful; see the notes after them.", "values": {"formation_energy_eV_per_atom": -0.921, "energy_above_hull_meV_per_atom": 0, "cohesive_energy_eV_per_atom": 5.93, "band_gap_eV": 0.0, "states_at_fermi_level_per_eV_per_atom": 0.05, "unenhanced_sommerfeld_coefficient_mJ_per_K2_per_mol_of_atoms": 0.12, "density_g_per_cm3": 8.58, "volume_Å3_per_atom": 15.5, "magnetic_order": "ferrimagnetic", "kind_of_order_is_decided_in_this_method": true, "net_moment_μB_per_formula_unit": 0.95, "formation_energy_with_spin_orbit_eV_per_atom": -0.919, "band_gap_with_spin_orbit_eV": 0.0, "states_at_fermi_level_with_spin_orbit_per_eV_per_atom": 0.06, "dimensions_of_bonding": 3, "is_polar": true, "nearest_neighbours_Å": {"Ir–Al": 2.5, "Ti–Ir": 2.54}, "neighbours": {"Ti1 and Ti4": "4 Ir at 2.60 to 2.67 Å, 6 Al at 2.79 to 2.99 Å and 3 Ti at 2.95 to 3.00 Å", "Ti2": "4 Ir (2 at 2.54, 1 at 2.57 and 1 at 3.30 Å), 5 Ti (2 at 2.80, 1 at 2.87 and 2 at 3.25 Å) and 4 Al (3 at 2.83 and 1 at 3.03 Å)", "Ti3": "5 Ir (1 at 2.55, 2 at 3.11 and 2 at 3.12 Å), 4 Al (1 at 2.77, 1 at 2.80 and 2 at 2.95 Å) and 4 Ti (2 at 2.80, 1 at 2.95 and 1 at 2.98 Å)", "Ti5": "5 Ir (1 at 2.57, 2 at 3.07 and 2 at 3.18 Å), 5 Al at 2.78 to 3.05 Å and 5 Ti (1 at 2.87, 2 at 3.00 and 2 at 3.48 Å)", "Ir1": "4 Al at 2.55 Å and 4 Ti (3 at 2.60 and 1 at 2.62 Å)", "Ir2": "9 Ti (3 at 2.55, 3 at 2.57 and 3 at 3.30 Å) and 1 Al at 3.22 Å", "Ir3": "4 Al (2 at 2.50, 1 at 2.72 and 1 at 2.73 Å) and 8 Ti (4 at 2.54 to 2.67 and 4 at 3.11 to 3.18 Å)", "Ir4": "5 Al (2 at 2.50, 1 at 2.54 and 2 at 2.71 Å) and 7 Ti (3 at 2.57 to 2.66 and 4 at 3.07 to 3.12 Å) [distorted icosahedron]", "Al1": "4 Ir (1 at 2.55 and 3 at 2.72 Å) and 9 Ti (3 at 2.83, 3 at 2.97 and 3 at 3.05 Å)", "Al2": "3 Ir at 2.54 Å, 3 Al at 2.71 Å and 6 Ti (3 at 2.92 and 3 at 3.03 Å) [icosahedron]", "Al3 and Al5": "3 Ir at 2.50 Å and 6 Ti at 2.77 to 2.81 Å", "Al4": "4 Ir (1 at 2.55, 2 at 2.71 and 1 at 2.73 Å), 1 Al at 2.71 Å and 8 Ti at 2.83 to 2.99 Å"}, "lowest_mixture_of_other_formulas": [{"formula": "Ti8Ir7Al15", "space_group": "Imm2", "share_of_atoms": 0.5, "formation_energy_eV_per_atom": -0.896, "structure_is_by_analogy": true}, {"formula": "Ti2Ir", "space_group": "I4/mmm", "share_of_atoms": 0.3, "formation_energy_eV_per_atom": -0.781, "structure_is_by_analogy": true}, {"formula": "Ti2IrAl", "space_group": "F-43m", "share_of_atoms": 0.2, "formation_energy_eV_per_atom": -0.777, "structure_is_from": "OQMD"}], "energy_above_that_mixture_meV_per_atom": -83}, "structure": {"cell": {"a": 8.682, "c": 21.374}, "sites": [["Ti", "3a", 0, 0, 0], ["Ti", "9b", 0.1249, 0.8751, 0.3412], ["Ti", "9b", 0.1406, 0.8594, 0.6928], ["Ti", "9b", 0.1703, 0.8297, 0.8305], ["Ti", "9b", 0.1996, 0.8004, 0.2177], ["Ir", "3a", 0, 0, 0.1228], ["Ir", "3a", 0, 0, 0.6261], ["Ir", "9b", 0.1648, 0.8352, 0.9553], ["Ir", "9b", 0.1686, 0.8314, 0.4572], ["Al", "3a", 0, 0, 0.2422], ["Al", "3a", 0, 0, 0.4521], ["Al", "3a", 0, 0, 0.7766], ["Al", "9b", 0.1601, 0.8399, 0.0831], ["Al", "9b", 0.2079, 0.7921, 0.5708]], "relaxed_in": "r²SCAN", "before_relaxation": {"source": "a guess, made by putting other elements into another crystal's structure, and relaxing or resizing it with learned potentials", "space_group": "R3m", "cell": {"a": 8.71, "c": 21.417}, "sites": [["Ti", "3a", 0, 0, 0], ["Ti", "9b", 0.1183, 0.8817, 0.3416], ["Ti", "9b", 0.1404, 0.8596, 0.6911], ["Ti", "9b", 0.1723, 0.8277, 0.8294], ["Ti", "9b", 0.2077, 0.7923, 0.2149], ["Ir", "3a", 0, 0, 0.1204], ["Ir", "3a", 0, 0, 0.6267], ["Ir", "9b", 0.1654, 0.8346, 0.9544], ["Ir", "9b", 0.1676, 0.8324, 0.4566], ["Al", "3a", 0, 0, 0.2401], ["Al", "3a", 0, 0, 0.4466], ["Al", "3a", 0, 0, 0.7756], ["Al", "9b", 0.159, 0.841, 0.0817], ["Al", "9b", 0.2113, 0.7887, 0.5694]]}}, "notes_on_the_results": {"notes": ["The states at the Fermi level are averaged over about 0.1 eV. Its bands overlap so little that this average may be what gives it most of them, so they and the Sommerfeld coefficient are only rough.", "Any gap is under 0.05 eV, as the valence and conduction bands touch or nearly do. They are at most 0.02 eV apart.", "With spin–orbit coupling any gap is at most 0.03 eV."]}, "run_times": {"relaxation_and_ground_state": ["The learned potential PET-MAD, first guess at the structure, which DFT may not use (30 atoms): 11 s on 4 vCPUs (AMD EPYC).", "r²SCAN single point, 2 runs (30 atoms): 50 s (4×4×4 k-mesh, light settings) and 1.8 min (3×3×3 k-mesh, spin-polarised) on 4 vCPUs (Intel Xeon).", "r²SCAN single point, 17 runs (spin-polarised): from 22 s (30 atoms, 4×4×4 k-mesh, light settings) to 2.8 min (60 atoms, 32 k-points, light settings) on 16 vCPUs, summing to 23 min.", "r²SCAN relaxation, 3 runs (spin-polarised): from 2.4 min (60 atoms, 49 k-points, 6 steps) to 4.4 min (30 atoms, 108 k-points, 5 steps) on 16 vCPUs (Intel Xeon), summing to 10 min.", "r²SCAN single point with band energies, 4 runs (30 atoms, 6×6×6 k-mesh, spin-polarised): from 42 s (bands at 12 k-points) to 3.6 min (bands at 65 k-points) on 16 vCPUs, summing to 9.6 min.", "r²SCAN single point with density of states (30 atoms, 50 k-points, 400-point k-mesh for the density of states, spin-polarised): 2.5 min on 16 vCPUs (Intel Xeon).", "r²SCAN+SOC single point with density of states (30 atoms, 50 k-points, 400-point k-mesh for the density of states): 27 min on 16 vCPUs (Intel Xeon).", "r²SCAN+SOC single point with band energies (30 atoms, 50 k-points, bands at 12 k-points): 1.7 min on 16 vCPUs (Intel Xeon).", "Together these used 20 vCPU-hours."]}}